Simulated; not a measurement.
{"formula": "Cu2ZnO4", "space_group": "I4_1/a", "property": "electric field gradients and quadrupole couplings", "method": {"name": "r²SCAN", "program": "dft", "known_error": "In our tests on 74 crystals, 83 quadrupole couplings of various elements lay typically 10% from the measured ones, and within 25% four times in five, though small ones can be far off."}, "notes": ["The gradients are for atoms at rest. Vzz is the tensor's principal value of largest size. A coupling is the size of eQVzz/h, for the isotope's tabulated quadrupole moment Q (Stone, IAEA, INDC(NDS)-0833, 2021).", "The remaining notes are on the crystal's structure and ground state.", "The gap of an oxide of Zn, Cd, In or tetravalent Sn in r²SCAN is often half the real one."], "values": {"sites": {"Cu": {"Vzz_1e21_V_per_m2": -8.86, "asymmetry": 0.33, "Vzz_axis": "at 86° to its shortest bond (to O)", "isotope": "63Cu", "quadrupole_coupling_size_MHz": 47.1, "highest_NQR_line_MHz": 24.0}, "Zn": {"Vzz_1e21_V_per_m2": 5.25, "asymmetry": 0.0, "isotope": "67Zn", "quadrupole_coupling_size_MHz": 15.5, "highest_NQR_line_MHz": 4.64}, "O": {"Vzz_1e21_V_per_m2": -10.9, "asymmetry": 0.52, "isotope": "17O", "quadrupole_coupling_size_MHz": 6.76, "highest_NQR_line_MHz": 1.94}}}, "structure": {"origin_choice": 2, "cell": {"a": 5.338, "c": 9.486}, "sites": [["Cu", "8c", 0, 0, 0], ["Zn", "4b", 0, 0.25, 0.625], ["O", "16f", 0.1661, 0.0462, 0.8327]], "relaxed_in": "r²SCAN", "starting_structure": "a calculated one from the Materials Project"}, "ground_state": {"method": "r²SCAN", "program": "dft", "energy_above_hull_meV_per_atom": 71, "magnetic_order": "none"}, "notes_on_the_results": {"notes": ["By Löwdin's projections, Cu's d orbitals hold 9.17 electrons, and dxy + dx²−y² − (dxz + dyz)/2 − dz² is −0.63, with z along the axis of Vzz. These counts move charge from anions to cations, so they compare only between sites with like neighbours, and to about 0.03 electron. A positive imbalance makes Vzz more positive, but uneven p orbitals, which aren't counted, often outweigh it.", "The remaining notes are on the crystal's structure and ground state.", "The crystal lies 71 meV per atom above another structure of this formula, one from the Materials Project in space group Fd-3m."]}, "run_times": {"this_property": ["r²SCAN single point with electric field gradients (14 atoms, 300 k-points): 15 s on 4 vCPUs (AMD EPYC).", "r²SCAN single point (14 atoms, 300 k-points): 19 s on 4 vCPUs (AMD EPYC).", "Together these used 2.3 vCPU-minutes."]}}